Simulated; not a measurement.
{"formula": "AgAl", "space_group": "R-3m", "property": "orbital make-up of the electronic states", "method": {"name": "r²SCAN, with Löwdin's projections of the states", "program": "our DFT code", "known_error": "In our tests on 61 crystals, our DFT code and VASP agreed within 0.05 eV on a centre and 1 point on a share nine times in ten, but another choice of orbitals often changes a share by 10 to 60% of itself, and typically moves a centre by 0.1 eV, or by 0.3 for an early metal's d and 0.7 for a metal's p."}, "notes": ["Our DFT code projects the states on free atoms' orbitals, made orthogonal by Löwdin's method, and our own script averages over energy, so counts and shares are approximate.", "A shell's centre is the mean energy of the middle 80% of its filled states, over all its element's atoms, and its marks are the means around their 10% and 90% points. Its count includes its share of the bonds, so a formally empty shell has one too.", "Energies are from the Fermi level, and states are counted down to −12 eV, or −17 for Al 3p. A shell may have gaps between its marks, so its centre is a mean and needn't be a level. Weight in a distant band can pull a mark far out, and the centre too.", "Densities of states are of both spins, and are converged to about 5%, except beside narrow peaks and in dips. Those at the Fermi level are averaged over about 0.1 eV, so beside a steep edge they take in its tail.", "The remaining notes are on the crystal's structure and ground state.", "A real form can lie above another if it is made at high pressure or temperature. DFT can also misrank two forms, as r²SCAN puts rutile above anatase, and hcp Co above bcc."], "caution": "Some of these results are doubtful; see the notes after them.", "values": {"filled_shells": {"Ag 4d": {"electrons_per_atom": 9.8, "centre_eV": -5.29, "lower_mark_eV": -6.6, "upper_mark_eV": -3.9}, "Al 3p": {"electrons_per_atom": 2.2, "centre_eV": -4.23, "lower_mark_eV": -8.4, "upper_mark_eV": -0.7}}, "states_at_the_fermi_level_per_eV_per_atom": 0.25, "mean_states_per_eV_per_atom_in_ranges_from_the_fermi_level": {"−1.5 to 0 eV": 0.32, "−0.3 to 0 eV": 0.28, "0 to 0.3 eV": 0.27, "0 to 1.5 eV": 0.28}, "shares_at_the_fermi_level_percent": {"Al 3p": 51, "Ag 4d": 7, "the rest": 41}, "states_at_the_fermi_level_per_eV_per_atom_of_its_element": {"Ag 4d": 0.037, "Al 3p": 0.26}}, "structure": {"cell": {"a": 2.927, "c": 26.747}, "sites": [["Ag", "6c", 0, 0, 0.1223], ["Al", "6c", 0, 0, 0.3748]], "relaxed_in": "r²SCAN", "starting_structure": "a calculated one from the Alexandria database"}, "ground_state": {"method": "r²SCAN", "program": "our DFT code", "energy_above_hull_meV_per_atom": 18, "magnetic_order": "none"}, "notes_on_the_results": {"notes": ["Within 1.5 eV of the Fermi level the density of states, per eV and atom and averaged over about 0.1 eV, is highest (0.37) at −1.25 eV. Within 1.5 eV of the Fermi level it is lowest (0.19) at +0.95 eV.", "The rest of the states lies in shells that aren't named, such as most elements' outer s, or in no orbital, as between the atoms. At the Fermi level it is so large that the named shells are a poor description. Most metals' empty p shells aren't projected on, so their neighbours' counts and shares take in part of that weight.", "The remaining notes are on the crystal's structure and ground state.", "Another structure of this formula, one from Alexandria in space group Pmmn, lies 18 meV per atom below the crystal."]}, "run_times": {"this_property": ["Our DFT code, r²SCAN single point with density of states (4 atoms, 14×14×14 k-mesh, 26×26×26 k-mesh for the density of states): 17 s on 16 vCPUs (Intel Xeon)."]}}